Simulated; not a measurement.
{"formula": "CaEuO(BO3)", "space_group": "Pnma", "property": "magnetic ground state among collinear orders", "method": {"name": "r²SCAN", "program": "dft", "known_error": "On compounds whose moments are Eu's in our tests, it told rightly whether a magnet has a net moment or is an antiferromagnet in 40 of 65, gave a net moment to 25 of the 51 antiferromagnets, and gave moments to all 6 that have no magnetic order. Its competing phases and elements may have used any of our builds. Put on one zero, their energies agreed within 0.13 meV per atom in nine of ten, but about one magnetic run in fifty ended in another state."}, "notes": ["The moments are spins alone, and a site's is that within a sphere whose radius is about 0.4 of its atom's shortest bond.", "A label such as O1 counts that element's sites, in the structure's order.", "r²SCAN puts Eu's filled 4f levels too high, which narrows the gap of a compound of divalent Eu or closes it, and its volume can be 5% too small. It also binds trivalent Eu too weakly, by about 0.6 eV for each Eu atom beyond its usual error, in our test against measurement.", "Beside the open 4f shell of trivalent Ce, Eu or Yb, the gap in r²SCAN usually opens at the 4f levels, and was 4 to 8 times too narrow in our tests on five oxides."], "caution": "Some of these results are doubtful; see the notes after them.", "values": {"magnetic_order": "ferromagnetic", "kind_of_order_is_decided_in_this_method": false, "net_moment_μB_per_formula_unit": 6.0, "magnetisation_T": 0.75, "site_moments_μB": {"Eu": 5.94, "O1": -0.1}, "list_of_orders": [{"order": "parallel spins", "energy_meV_per_magnetic_atom": 0}, {"order": "spins opposed in none of the Eu–Eu pairs at 3.52 Å and half at 5.88 Å", "energy_meV_per_magnetic_atom": 0.3}, {"order": "spins opposed in none of the Eu–Eu pairs at 3.52 Å and all at 5.88 Å", "energy_meV_per_magnetic_atom": 0.5}, {"order": "spins opposed in half of the Eu–Eu pairs at 3.52 Å and half at 5.88 Å", "energy_meV_per_magnetic_atom": 4.7}, {"order": "spins opposed in all of the Eu–Eu pairs at 3.52 Å and none at 5.88 Å", "energy_meV_per_magnetic_atom": 9.0}]}, "structure": {"cell": {"a": 10.501, "b": 3.65, "c": 9.78}, "sites": [["Ca", "4c", 0.0809, 0.25, 0.1807], ["Eu", "4c", 0.1215, 0.25, 0.5818], ["B", "4c", 0.193, 0.25, 0.8692], ["O", "4c", 0.0008, 0.25, 0.3908], ["O", "4c", 0.0636, 0.25, 0.842], ["O", "4c", 0.2357, 0.25, 0.003], ["O", "4c", 0.2776, 0.25, 0.7598]], "relaxed_in": "r²SCAN", "starting_structure": "a guess, made by putting other elements into another crystal's structure, and relaxing or resizing it with learned potentials"}, "ground_state": {"method": "r²SCAN", "program": "dft", "energy_above_hull_meV_per_atom": 0}, "notes_on_the_results": {"notes": ["By their coarse meshes of k-points, the list's energies can be several meV off.", "Its Eu has a moment of about 6 μB, which marks it as trivalent, or nearly so. The real trivalent ion has no moment in its ground state, since its orbital moment, which is left out here, cancels its spin. r²SCAN also puts its one empty majority-spin 4f level at or just above the Fermi level, which closes any real gap or makes it far too narrow.", "The magnetic order is undecided, since the lowest states are too close to rank with confidence. One of them has opposed spins and no net moment, and the values are for another.", "This is the lowest state found from 12 collinear starts. The list's distances and energies, per Eu, are from rougher runs with fewer k-points, on the structure relaxed from parallel spins. With the full k-points, and relaxed only where that promised a gain, the best other state lies 0.3 meV per Eu higher. The gap depends on the order: in r²SCAN and on the same k-points, another state, with opposed spins and no net moment, has a gap that is 0.05 eV wider. The list leaves out further states, from +4.8 up."]}}